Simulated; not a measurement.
{"formula": "Cu2CdSiSe4", "space_group": "Pmn2_1", "property": "refractive index and optical absorption", "method": {"name": "r²SCAN by independent particles, moved to HSE06's gap, without excitons, local fields, phonons or spin–orbit coupling", "program": "dft", "known_error": "In our tests on 54 crystals with direct gaps over 1.2 eV, it missed the refractive index measured below the gap by 3% on average, while Abbe numbers were about a quarter too high, and absorption near the edge was often only half the measured."}, "notes": ["The onsets share the error of HSE06's gap. In our tests on 80 compounds of Cu or Ag, HSE06 missed the measured gap by 0.35 eV on average, and was usually too narrow.", "The remaining notes are on the crystal's structure and ground state.", "r²SCAN puts Cu's and Ag's filled d levels too high, so such a compound's gap is typically 0.6 to 1.1 eV too narrow, and can close."], "caution": "Some of these results are doubtful; see the notes after them.", "values": {"refractive_index_at_long_wavelengths": 2.7, "electronic_permittivity": 7.28, "refractive_index_at_589_nm": 2.95, "refractive_index_at_589_nm_by_polarisation": {"along a": 2.86, "along b": 2.97, "along c": 3.0}, "birefringence_at_long_wavelengths": 0.064, "birefringence_at_589_nm": 0.139, "abbe_number": null, "onset_of_direct_absorption_at_1_per_μm_eV": 1.71, "onset_above_band_gap_eV": 0.13, "onset_of_direct_absorption_at_10_per_μm_eV": 3.03, "direct_absorption_at_589_nm_per_μm": 3.9, "efficiency_of_an_ideal_solar_cell_0.5_μm_thick_by_direct_absorption_percent": 26.9}, "structure": {"cell": {"a": 8.015, "b": 6.81, "c": 6.569}, "sites": [["Cu", "4b", 0.2522, 0.1757, 0], ["Cd", "2a", 0, 0.6513, 0.0053], ["Si", "2a", 0, 0.3217, 0.5074], ["Se", "2a", 0, 0.2924, 0.1577], ["Se", "2a", 0, 0.6473, 0.6004], ["Se", "4b", 0.2277, 0.1571, 0.635]], "relaxed_in": "r²SCAN", "starting_structure": "a calculated one from the Materials Project"}, "ground_state": {"method": "r²SCAN", "program": "dft", "energy_above_hull_meV_per_atom": 0, "magnetic_order": "none"}, "notes_on_the_results": {"notes": ["Every transition is moved up by 0.78 eV, which makes the least direct gap 1.57 eV, as in HSE06. That is also its band gap.", "The transition across r²SCAN's least direct gap, at Γ, is allowed: its Kane energy 2|p|²/m is 1.3 eV, as a mean over polarisations (4.0 along a, 0.00 along b and 0.00 along c). Another strong transition lies only 0.14 eV higher, and isn't counted.", "Some polarisation reaches 1 per μm at 1.60 eV, and at 1.74 eV all of them do, a spread of 0.14 eV. By axis, it is first reached at 1.60 eV along a, 1.72 eV along b and 1.74 eV along c.", "Up to 9 eV, the mean ε₂, smoothed, has peaks of 8.9 at 4.3 eV and 8.5 at 5.9 eV.", "Light of 589 nm lies above the direct gap, so the index there is the real part of a complex one, which we haven't tested and which can change fast with the wavelength. The mean index rises by 0.0786 from 656 to 486 nm, for an Abbe number of 24.8, which doesn't count, since the crystal absorbs at or near those wavelengths.", "Sunlight (AM1.5G) offers 26.4 mA/cm² above the band gap of 1.57 eV, of which a film 500 nm thick on a mirror, with no reflection at its front, absorbs 23.0. With only the radiative loss of a perfect absorber with that gap, a film's efficiency would be 26.9%."]}, "run_times": {"this_property": ["HSE06 single point with band energies (16 atoms, 54 k-points, bands at 1 k-point): 5.4 min on 16 vCPUs (AMD EPYC).", "r²SCAN single point with independent-particle optics, 2 runs (16 atoms, 96 k-points): 1.9 min (1 k-point for the optics, 24 empty bands) and 44 min (68 empty bands) on 4 vCPUs (AMD EPYC).", "Together these used 4.5 vCPU-hours."]}}